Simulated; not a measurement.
{"material": "amorphous In₇₃Zn₂₇ oxide", "family": "amorphous oxide semiconductors", "design": {"base": "In", "second": "Zn", "second_percent": 27, "third": null, "third_percent": 0, "fourth": null, "fourth_percent": 0}, "nominal_atomic_percent": {"In": 30.87, "O": 57.72, "Zn": 11.42}, "method": "The learned potential PET-MAD-S 1.6 cooled 6 melts of about 97 atoms (starting temperature 3100 to 3300 K) at 69 to 210 K/ps, with its pressure corrected to DFT's, to 45% of their starting temperature, and then to 300 K in a few ps. r²SCAN+rVV10 then relaxed each glass's atoms and volume at 0 K. Springs kept the hot anions from pairing. So fast a quench leaves more disorder than a real glass has, and the composition may really crystallise or unmix. VASP then calculated the cells in r²SCAN+rVV10 at one k-point, without spin. A learned potential proposes how the ions follow a strain or a field, and directions in which it slides are pinned. That can leave one cell's modulus a fifth too high. The moduli are Voigt's averages, an upper bound. Neighbours are counted within 1.32 times the cation's usual distance to its three nearest anions, and their means are over the cations. The mean bond length averages each kind of bond's median. The formation energy is from the elements' crystals and molecules, with no correction. The electrons' responses are plain r²SCAN's. The spectrum is of independent electrons on a finer mesh, with the empty bands raised by HSE06's shift. Tauc's line is fitted where α is 30,000 to 200,000 per cm, and no gap is given where it ends well below the cells' lowest transitions. The index is at 633 nm, from ε∞ in a finite field, with that spectrum's dispersion.", "check_against_measurements": {"summary": "Against measurements on dense films and bulk glasses of oxides and oxynitrides, this method's mean error, and its root-mean-square error in a change, were: density 1% low and 5% (45 cases); Young's modulus 18% low and 21% (29 cases); index 1% high and 3% (34 cases); dielectric constant κ 3% low and 37% (76 cases); Tauc gap 13% low and 23% (31 cases, and 1 with no value). Over amorphous materials of all sorts, they were 1% high and 2% for 50 bond lengths, and 1% high and 13% for 53 coordination numbers. No formation energy or thermal conductivity was compared.", "properties": {"density": {"bar": "met", "least_change_taken_as_resolved": "12%"}, "Young's modulus": {"bar": "missed, with an error in a change of 21% (23% among films), against a bar of 11% and 64% for predicting no change", "least_change_taken_as_resolved": "26%"}, "refractive index": {"bar": "missed, with an error in a change of 4.1% among films, against a bar of 3.5% and 19% for predicting no change", "least_change_taken_as_resolved": "7%"}, "dielectric constant κ": {"bar": "missed, with an error in a change of 37% (45% among films), against a bar of 15% and 90% for predicting no change", "least_change_taken_as_resolved": "57%"}, "mean bond length": {"bar": "missed, with an error in a change of 2.7% among films, against a bar of 2% and 22% for predicting no change", "least_change_taken_as_resolved": "4%"}, "mean coordination number": {"bar": "missed, with an error in a change of 13% (15% among films), against a bar of 10% and 69% for predicting no change", "least_change_taken_as_resolved": "17%"}}}, "density_g_per_cm3": {"mean": 6.569, "standard_error": 0.052, "cells": 6}, "youngs_modulus_gpa": {"mean": 99.711, "standard_error": 3.075, "cells": 6}, "static_dielectric_constant": {"mean": 14.773, "standard_error": 0.418, "cells": 4}, "mean_coordination": {"mean": 5.198, "standard_error": 0.029, "cells": 6}, "mean_bond_length_angstrom": {"mean": 2.117, "standard_error": 0.004, "cells": 6}, "formation_energy_ev_per_atom": {"mean": -1.707, "standard_error": 0.006, "cells": 6}, "neighbours": {"In": {"O": {"number": 5.539, "median_distance_angstrom": 2.152}}, "O": {"In": {"number": 2.958, "median_distance_angstrom": 2.152}, "Zn": {"number": 0.852, "median_distance_angstrom": 1.993}}, "Zn": {"O": {"number": 4.284, "median_distance_angstrom": 1.993}}}, "run_times": ["melt and quench on the learned potential PET-MAD-S 1.6, 6 runs (97 to 99 atoms): 2,099 to 8,971 s each on 16 vCPUs (AMD EPYC, Intel Xeon).", "r²SCAN+rVV10 relaxation in VASP, 6 runs (97 to 99 atoms): 726 to 2,970 s each on 16 vCPUs (AMD EPYC).", "r²SCAN response to a field in VASP, 4 runs (97 atoms): 1,786 to 3,542 s each on 16 vCPUs (AMD EPYC).", "r²SCAN+rVV10 force constants in VASP, 4 runs (97 atoms): 1,324 to 1,796 s each on 16 vCPUs (AMD EPYC, Intel Xeon).", "r²SCAN+rVV10 elastic constants in VASP, 6 runs (97 to 99 atoms): 2,169 to 3,162 s each on 16 vCPUs (AMD EPYC, Intel Xeon).", "HSE06 levels in VASP, 4 runs (97 atoms): 224 to 611 s each on 16 vCPUs (AMD EPYC, Intel Xeon).", "r²SCAN optical spectrum in VASP, 4 runs (97 atoms): 1,102 to 2,479 s each on 16 vCPUs (AMD EPYC, Intel Xeon)."]}